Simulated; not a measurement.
{"formula": "Y6InSi2Se3", "space_group": "C2/m", "property": "optical response and colour of a metal", "method": {"name": "r²SCAN+rVV10", "program": "dft", "known_error": "In our tests on 21 metals, its reflectance near 633 nm missed the measured one by 4 percentage points in the median, but by 19 to 28 in copper, TiN and AuAl₂, and in an earlier test by 38 in VN."}, "notes": ["The spectrum is that of independent particles, without local fields or spin–orbit coupling. The free electrons' damping isn't calculated, but taken as 0.1 eV. The transitions between bands are smeared by 0.1 eV, and their lifetimes, which would smooth peaks and dips, are left out.", "A reflectance is a flat surface's at normal incidence, and the colour is that of its mirror reflection in daylight. They and ε are means over polarisations. The film is free-standing and has that mean ε, and the sunlight is AM1.5G. The sphere is far smaller than the wavelength, and a value for a range is a mean over photon energy.", "The lowest plasmon is taken as the first energy at which ε₁ rises through zero with an ε₂ under 2, or under 5 if that zero is sharp. The strongest peak of energy loss can lie far higher. Over 8 eV ε₁ often grazes zero, so the plasmon can be many eV wide, and another zero could have counted. Its energy hasn't been tested against measurement."], "values": {"unscreened_plasma_energy_of_free_electrons_eV": 2.17, "least_unscreened_plasma_energy_over_polarisations_eV": 1.63, "polarisation_of_plasmon_and_onset": "in the direction in which the crystal conducts best", "lowest_plasmon_eV": 15.17, "interband_onset_eV": null, "reflectance_percent": {"450 nm": 33, "550 nm": 37, "633 nm": 40, "650 nm": 40}, "permittivity_at_633_nm": {"ε1": 2.9, "ε2": 11}, "interband_ε2": {"0.5 eV": 35, "0.75 eV": 24, "1 eV": 21, "1.25 eV": 17, "1.5 eV": 12, "2 eV": 11, "3 eV": 7.4, "5 eV": 6.7}, "colour_CIELAB": {"L*": 68, "a*": 1, "b*": 5, "C*": 6}, "sunlight_absorbed_by_an_opaque_piece_percent": 56, "daylight_through_a_10_nm_film_percent": 42, "width_of_hyperbolic_range_eV": 0.0, "absorption_of_a_small_sphere_in_water_um2_per_um3": {"400 to 700 nm": 20, "700 to 1350 nm": 8.9}, "mean_interband_ε2_from_800_to_2500_nm": 21}, "structure": {"cell": {"a": 18.293, "b": 4.094, "c": 8.408, "beta": 106.67}, "sites": [["Y", "4i", 0.171, 0, 0.0901], ["Y", "4i", 0.1718, 0, 0.5695], ["Y", "4i", 0.4997, 0, 0.7368], ["In", "2a", 0, 0, 0], ["Si", "4i", 0.3362, 0, 0.6748], ["Se", "2c", 0, 0, 0.5], ["Se", "4i", 0.3331, 0, 0.1727]], "relaxed_in": "r²SCAN+rVV10", "starting_structure": "a calculated one from the Alexandria database"}, "ground_state": {"method": "r²SCAN+rVV10", "program": "dft", "energy_above_hull_meV_per_atom": 100, "magnetic_order": "none"}, "notes_on_the_results": {"notes": ["The free electrons' plasma energy is 2.17 eV (2.4 at 52° from c, 2.4 along b and 1.6 at 35° from a). The plasmon is given for light polarised in the direction in which the crystal conducts best. That polarisation's ε₁ first rises through zero at 1.74 eV, but with an ε₂ of 9.4 that is too damped to count as a plasmon. The lowest zero that is sharp, or has little loss, is the plasmon at 15.17 eV.", "For light polarised in the direction in which the crystal conducts best, the ε₂ of the transitions between bands is already over 1 at 0.3 eV, the lowest energy that is looked at, so no onset is given. A clear window, in which it stays under 1 just above the plasmon, is looked for only where the plasmon lies under 5 eV.", "At 633 nm, depending on the polarisation, the reflectance runs from 38 to 41%, a contrast of 3 points.", "The absorption of a small sphere of it in water has no strong, clear peak between 0.5 and 5 eV, but rises to 48 μm² per μm³ by 5 eV. The sphere's plasmon needs ε₁ near −3.5 and a small ε₂.", "From 0.47 eV to 1.75 eV, ε₁ is negative for one polarisation and positive for another, and that is the widest of several such stretches. But to count as hyperbolic it has to be larger in size than ε₂ in both, and no such range is 0.05 eV wide. Within that stretch it comes nearest at 1.44 eV, where ε is −5.5 + 13i at 45° from a and 6.9 + 14i at 28° from c."]}, "run_times": {"this_property": ["r²SCAN+rVV10 single point with independent-particle optics (12 atoms, 225 k-points, 182 bands, k·p interpolation between the k-points): 84 s on 16 vCPUs (Intel Xeon)."]}}